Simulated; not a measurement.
{"formula": "Ag5ScSe4", "space_group": "C2/m", "property": "optical response and colour of a metal", "method": {"name": "r²SCAN", "program": "dft", "known_error": "In our tests on 21 metals, its reflectance near 633 nm missed the measured one by 4 percentage points in the median, but by 19 to 28 in copper, TiN and AuAl₂, and in an earlier test by 38 in VN."}, "notes": ["The spectrum is that of independent particles, without local fields or spin–orbit coupling. The free electrons' damping isn't calculated, but taken as 0.1 eV. The transitions between bands are smeared by 0.1 eV, and their lifetimes, which would smooth peaks and dips, are left out.", "A reflectance is a flat surface's at normal incidence, and the colour is that of its mirror reflection in daylight. They and ε are means over polarisations. The film is free-standing and has that mean ε, and the sunlight is AM1.5G. The sphere is far smaller than the wavelength, and a value for a range is a mean over photon energy.", "r²SCAN puts the filled d bands of Ag too high, so any transitions from them begin too low, in a true metal by some tenths of an eV.", "The remaining notes are on the crystal's structure and ground state.", "r²SCAN puts Cu's and Ag's filled d levels too high, so such a compound's gap is typically 0.6 to 1.1 eV too narrow, and can close."], "caution": "Some of these results are doubtful; see the notes after them.", "values": {"unscreened_plasma_energy_of_free_electrons_eV": null, "polarisation_of_plasmon_and_onset": "none, as they are those of the mean ε", "lowest_plasmon_eV": null, "interband_onset_eV": null, "reflectance_percent": {"450 nm": 35, "550 nm": 37, "633 nm": 39, "650 nm": 38}, "permittivity_at_633_nm": {"ε1": 11, "ε2": 9.9}, "interband_ε2": {"0.5 eV": 3.1, "0.75 eV": 5.3, "1 eV": 7.1, "1.25 eV": 6.8, "1.5 eV": 6.9, "2 eV": 10, "3 eV": 8.9, "5 eV": 6.6}, "colour_CIELAB": {"L*": 68, "a*": -1, "b*": 3, "C*": 3}, "sunlight_absorbed_by_an_opaque_piece_percent": 63, "daylight_through_a_10_nm_film_percent": 37, "width_of_hyperbolic_range_eV": 0.0, "absorption_of_a_small_sphere_in_water_um2_per_um3": {"400 to 700 nm": 11, "700 to 1350 nm": 2.9}, "mean_interband_ε2_from_800_to_2500_nm": 6.2}, "structure": {"cell": {"a": 16.426, "b": 3.983, "c": 6.654, "beta": 102.7}, "sites": [["Ag", "2a", 0, 0, 0], ["Ag", "4i", 0.2997, 0, 0.4084], ["Ag", "4i", 0.3055, 0, 0.8489], ["Sc", "2c", 0, 0, 0.5], ["Se", "4i", 0.1441, 0, 0.8166], ["Se", "4i", 0.4421, 0, 0.7108]], "relaxed_in": "r²SCAN", "starting_structure": "a calculated one from the Alexandria database"}, "ground_state": {"method": "r²SCAN", "program": "dft", "energy_above_hull_meV_per_atom": 63, "magnetic_order": "none"}, "notes_on_the_results": {"notes": ["In this method it is a semimetal, whose few free carriers depend on how the Fermi level is smeared. Their plasma energy comes out about 0.6 eV (0.8 at 4° from a, 0.6 along b and 0.3 nearly perpendicular to the ab plane), which is too rough to count as a value, and the plasmon gets none either.", "Up to 8 eV, the mean ε₂ of the transitions between bands has a local peak of 11 at 2.4 eV. It is already over 1 at 0.3 eV, the lowest energy that is looked at, so no onset is given.", "At 633 nm, depending on the polarisation, the reflectance runs from 35 to 43%, a contrast of 9 points by the unrounded values.", "The absorption of a small sphere of it in water has no strong, clear peak between 0.5 and 5 eV, but rises to 56 μm² per μm³ by 5 eV. The sphere's plasmon needs ε₁ near −3.5 and a small ε₂.", "From 6.39 eV to 8 eV, the highest that is looked at, ε₁ is negative for one polarisation and positive for another. But to count as hyperbolic it has to be larger in size than ε₂ in both, and no such range is 0.05 eV wide. Within that stretch it comes nearest at 6.84 eV, where ε is −0.55 + 5.1i at 30° from a and 1.0 + 5.7i along b."]}, "run_times": {"this_property": ["r²SCAN single point with independent-particle optics (10 atoms, 336 k-points, 152 bands, k·p interpolation between the k-points): 45 s on 16 vCPUs (AMD EPYC)."]}}